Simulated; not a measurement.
{"formula": "RhIn6Sb2", "space_group": "P-62m", "property": "Mössbauer parameters", "of": {"nucleus": "121Sb"}, "method": {"name": "r²SCAN+rVV10", "program": "dft", "known_error": "In our tests its isomer shifts missed 16 measured ones by 0.5 mm/s on average, and its quadrupole couplings missed 83 measured ones of various elements, three of them Sb's, by 10% in the median."}, "notes": ["The parameters are for atoms at rest. Velocities are for the γ ray of 37.13 keV. The coupling is eQVzz, for the ground level's tabulated quadrupole moment Q of −543 mb (Stone, IAEA, INDC(NDS)-0833, 2021).", "The isomer shift is against InSb, from the density at the nucleus by a straight line that is fitted to the measured shifts of 16 sites. In our tests that line put InSb itself at +0.47 mm/s, and not at zero. How well it ranks similar crystals hasn't been tested.", "Spin–orbit coupling is left out, which can move the gradients at and beside In and Sb. In our tests it moved some heavy elements' by next to nothing, and Bi's in Bi₂Se₃ by over half."], "values": {"sites": {"Sb": {"isomer_shift_mm_per_s": -1.59, "quadrupole_coupling_mm_per_s": 3.31, "Vzz_1e21_V_per_m2": -7.55, "asymmetry": 0, "Vzz_axis": "along c"}}}, "structure": {"cell": {"a": 7.744, "c": 4.225}, "sites": [["Rh", "1a", 0, 0, 0], ["In", "3f", 0.3658, 0, 0], ["In", "3g", 0.7631, 0, 0.5], ["Sb", "2d", "1/3", "2/3", 0.5]], "relaxed_in": "r²SCAN+rVV10", "starting_structure": "a calculated one from the Alexandria database"}, "ground_state": {"method": "r²SCAN+rVV10", "program": "dft", "energy_above_hull_meV_per_atom": 121, "magnetic_order": "none"}, "notes_on_the_results": {"notes": ["By Löwdin's projections, Sb's valence shell holds 1.59 s and 3.33 p electrons, of which the p orbital along the axis of Vzz holds 1.17 electrons, and the two across it 1.08 each on average. These counts move charge from anions to cations, so they compare only between sites with like neighbours, and to about 0.03 electron. In our tests an imbalance of under 0.2 electron followed the gradient poorly. In a few test crystals an s electron was worth about −19 mm/s of shift, and a p electron +1."]}, "run_times": {"this_property": ["r²SCAN+rVV10 single point with electric field gradients, 2 runs (9 atoms): 20 s (2,299 k-points) and 21 s (1,215 k-points) on 16 vCPUs (Intel Xeon).", "r²SCAN+rVV10 single point (9 atoms, 588 k-points): 25 s on 4 vCPUs (AMD EPYC).", "Together these used 13 vCPU-minutes."]}}